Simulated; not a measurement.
{"formula": "SrMg12", "space_group": "I4/mmm", "property": "plasma frequency and Fermi velocity", "method": {"name": "r²SCAN", "program": "The DFT code and BoltzTraP2 26.3.1", "known_error": "In our tests on 28 metals, its plasma frequencies missed the measured ones by 13% in the median and were mostly too high, most of all in the magnets Fe and FeSn, at 1.7 and 2.6 times the measured."}, "notes": ["BoltzTraP2 interpolated the bands from 3272 irreducible k-points. The sums over the Fermi surface are at 300 K, without spin–orbit coupling. The plasma frequency is Drude's, unscreened. All electrons are taken to have one mean free path λ, which isn't calculated. Correlations that make electrons heavier are left out."], "structure": {"cell": {"a": 10.445, "c": 5.934}, "sites": [["Sr", "2a", 0, 0, 0], ["Mg", "8f", 0.25, 0.25, 0.25], ["Mg", "8i", 0.3547, 0, 0], ["Mg", "8j", 0.2818, 0.5, 0]], "relaxed_in": "r²SCAN", "starting_structure": "a calculated one from the Alexandria database"}, "values": {"plasma_frequency_eV": 4.41, "rms_fermi_velocity_1e5_m_per_s": 6.94, "resistivity_times_mean_free_path_1e-16_ohm_m2": 18.8, "lowest_plasma_frequency_eV": 3.99, "highest_plasma_frequency_eV": 5.15, "resistivity_times_mean_free_path_along_best_axis_1e-16_ohm_m2": 15.1, "resistivity_times_mean_free_path_along_worst_axis_1e-16_ohm_m2": 21.4}, "ground_state": {"method": "r²SCAN", "program": "dft", "energy_above_hull_meV_per_atom": 6, "magnetic_order": "none"}, "notes_on_the_results": {"notes": ["The plasma frequency is 3.99 eV in the ab plane and 5.15 along c, with a root mean square of 4.41. On their own k-mesh, these sums have 0.38 states per eV and atom at the Fermi level.", "The resistivity times λ is 21.4 × 10⁻¹⁶ Ω m² in the ab plane and 15.1 along c, with a harmonic mean of 18.8."]}, "run_times": {"this_property": ["r²SCAN single point with band energies, 12 runs (13 atoms, 160 k-points): from 8 s (bands at 36 k-points) to 64 s (bands at 1,636 k-points) on 16 vCPUs, summing to 5.6 min.", "BoltzTraP2, band interpolation and Boltzmann transport, 5 runs (13 atoms, 8 bands): from 6 s (36 irreducible k-points) to 19 s (1,188 irreducible k-points) on 4 vCPUs (AMD EPYC), summing to 52 s.", "BoltzTraP2, band interpolation and Boltzmann transport (13 atoms, 8 bands, 3,272 irreducible k-points): 50 s on 32 vCPUs (AMD EPYC).", "Together these used 2.0 vCPU-hours."]}}